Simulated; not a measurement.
{"material": "amorphous SiO₂/largely crystalline HfO₂ with an oxide layer of 75% Ce and 25% Tc", "family": "dipole layers between amorphous silica and largely crystalline hafnia", "design": {"dopant": "Ce", "codopant": "Tc", "share": 25}, "added_cations_1e14_per_cm2": {"Ce": 5.44, "Tc": 1.81}, "method": "Learned potentials made this structure. NEP89 quenched the two films, and PET-MAD relaxed them, and then, with every mass set to 25 u, melted the middle of the stack at 5000 K, held it at 3200 K for 4.5 ps, cooled it to 1400 K in 9 ps and then to 100 K, and relaxed it. r²SCAN at 500 eV (PAW, Γ point, dipole correction) then relaxed it for up to 12 steps, towards 0.12 eV/Å. Atoms tagged 0 stayed where the potentials put them, and those tagged 2 moved as one body. The undoped stacks' and crystalline oxides' values were calculated beforehand in the DFT code, with the same PAW files. A threshold shift is the vacuum step of a blank, which is the same stack with a layer of HfO₂, less this stack's. In trials with Tc alone, no chain of bonds joined the silica to the hafnia in 8 of 11 cells. The shift of such a cell is that of two separate faces with the oxide between them, and not of a bonded gate stack.", "check_against_measurements": "This method missed its check: for six elements, differences between mean shifts were 0.32 V off, where 0.25 was allowed and predicting no change gives 0.44. That supports a large change's direction, and not its size. The other quantities are unchecked. No measured shift was compared for Ce. No measured shift was compared for Tc.", "limits": "There is no silicon channel, gate metal or fixed charge, and the layer was put at the interface by hand. The potentials have no explicit long-range electrostatics. PET-MAD's energies favour large dipoles more than r²SCAN's do, so it probably exaggerates differences between layers. The slab's free faces can set its gap. The melt's height is fixed by an assumed volume for each oxide, which the added thickness mostly repeats.", "note": "This is one small glass. Its step scatters from glass to glass by 0.6 to 1.2 V, depending on the layer, so only the mean of many is a prediction. A state's shares are as the DFT code divides it among the atoms, and another division would give other shares.", "zero_of_the_shifts": "The blank only adds HfO₂ to HfO₂, which should shift nothing, yet its vacuum step lies 0.26 ± 0.05 V from that of the stack with no layer, for an unknown cause. So the zero of these shifts is unsure by about that much, and those from the blank were mostly more negative than the measured ones.", "threshold_shift_of_all_cells_V": {"mean": -0.52, "standard_error": 0.061, "cells": 114, "mean_from_the_stack_with_no_layer": -0.253}, "r2SCAN": {"vacuum_step_hafnia_less_silica_eV": -1.184, "slab_gap_eV": 1.082, "highest_filled_state_shares": {"O": 0.93, "Si": 0.0, "Hf": 0.03, "Ce": 0.04, "Tc": 0.0}, "lowest_empty_state_shares": {"O": 0.04, "Si": 0.0, "Hf": 0.0, "Ce": 0.94, "Tc": 0.01}, "threshold_shift_V": 0.216, "largest_force_left_eV_per_angstrom": 0.073, "dopants": {"Ce": {"effective_coordination_number": 4.82, "oxygen_bond_angstrom": 2.228, "share_of_its_oxygens_on_Si": 0.35, "share_of_its_oxygens_on_Hf": 0.5}, "Tc": {"effective_coordination_number": 4.09, "oxygen_bond_angstrom": 1.74, "share_of_its_oxygens_on_Si": 0.11, "share_of_its_oxygens_on_Hf": 0.22}}, "Si_O_Si_bridges": 41, "oxygens_on_one_Si": 14, "O_O_bonds": 0}, "structure_from_the_learned_potentials": {"cell_angstrom": [10.5, 10.5, 30.0], "elements": "O O O Si O O Si O O Si Si Si O O Si Si O Si O Si O Si Si Si O O Si O Si O O O Si Si O O Si O O Si O O Si O O O O O O O O O O Si O Si Si O O Si O O O O O O O O Si O O O O Hf Hf O O O O O O O O Hf Hf O O Hf O O O Hf O O O O Hf Hf O O O O Hf O Hf O O O Hf O Hf Hf O O O O O Hf Hf Hf O O O Hf Hf O O Hf O Hf O O O Hf O Hf O O O O Hf O Hf O Ce Ce O O O O O O O Ce Tc O O O O O O O O O O Ce Ce Tc O O Ce", "tags": "011011110011110001000010000011011101011110111101000011001110011110001010212112212221211212111111112222111222212212111221122122111222221121122211111111111111111111111111111", "positions_angstrom": [[9.99, 1.163, 5.242], [5.118, 4.111, 15.527], [3.27, 7.961, 13.052], [6.334, 0.602, 7.032], [10.208, 8.372, 9.244], [10.426, 6.02, 14.098], [2.999, 6.71, 17.65], [0.493, 1.306, 14.656], [8.33, 4.993, 7.734], [7.31, 4.896, 8.998], [0.08, 1.793, 9.212], [2.042, 1.175, 14.182], [8.027, 9.359, 10.411], [0.246, 3.103, 10.134], [10.016, 8.405, 7.622], [2.273, 7.023, 6.852], [2.165, 5.665, 5.954], [5.178, 6.975, 9.484], [5.89, 4.426, 8.318], [10.462, 2.546, 6.031], [2.137, 4.033, 8.023], [7.879, 7.685, 5.808], [2.914, 3.994, 13.503], [8.198, 4.75, 6.117], [9.816, 9.944, 7.121], [5.176, 10.099, 6.48], [4.969, 8.501, 6.702], [7.59, 0.715, 6.013], [8.462, 3.949, 11.748], [6.73, 6.395, 9.472], [8.616, 7.689, 7.246], [10.406, 8.628, 13.935], [0.763, 4.191, 11.202], [9.532, 8.81, 10.653], [2.608, 6.528, 8.377], [7.879, 4.025, 10.207], [9.007, 10.452, 5.796], [4.4, 4.118, 12.954], [1.708, 5.203, 10.383], [7.693, 0.329, 9.798], [3.898, 1.349, 11.0], [3.49, 7.952, 6.257], [3.973, 8.736, 11.797], [10.278, 9.878, 11.569], [9.121, 1.107, 9.56], [5.023, 9.886, 12.281], [8.546, 9.016, 5.045], [1.83, 0.926, 12.534], [6.987, 0.029, 8.396], [0.841, 7.789, 6.901], [8.214, 6.169, 5.274], [1.482, 3.083, 5.67], [2.781, 9.49, 10.955], [5.308, 0.91, 11.775], [6.249, 7.796, 5.964], [5.566, 3.624, 6.919], [2.742, 5.172, 9.156], [4.83, 7.758, 10.848], [1.401, 0.934, 9.769], [2.477, 4.132, 6.438], [10.492, 2.224, 7.613], [7.961, 7.33, 14.171], [6.585, 1.022, 10.747], [8.82, 2.44, 12.217], [4.25, 5.569, 9.671], [5.664, 2.043, 7.232], [4.088, 3.887, 6.291], [4.992, 8.235, 8.29], [2.427, 0.577, 11.024], [6.736, 4.058, 5.87], [2.734, 10.422, 14.93], [9.41, 3.754, 5.687], [3.56, 0.418, 22.942], [8.828, 0.552, 20.826], [2.148, 5.675, 23.426], [1.691, 3.736, 12.437], [7.94, 9.163, 21.249], [8.768, 2.177, 24.906], [8.77, 9.172, 24.907], [7.131, 5.407, 17.336], [1.032, 0.426, 23.141], [6.284, 3.927, 23.142], [0.711, 9.176, 24.953], [8.107, 3.72, 17.325], [10.064, 0.425, 24.534], [7.387, 3.944, 19.427], [2.592, 1.806, 17.466], [2.149, 9.175, 23.427], [4.852, 7.691, 18.999], [8.769, 5.677, 24.909], [7.33, 0.476, 19.46], [5.907, 5.816, 18.881], [4.928, 1.293, 16.072], [10.186, 7.747, 19.23], [7.618, 5.681, 21.359], [4.62, 0.45, 19.137], [3.71, 7.49, 20.779], [8.895, 4.027, 20.755], [8.812, 7.42, 22.949], [3.518, 9.173, 24.9], [8.812, 0.421, 22.95], [0.71, 2.176, 24.954], [1.042, 5.558, 19.387], [6.627, 2.376, 17.671], [3.579, 3.88, 20.771], [6.284, 0.428, 23.141], [3.559, 3.922, 22.943], [1.031, 3.925, 23.138], [4.812, 7.425, 24.528], [4.279, 5.713, 17.61], [7.4, 9.176, 23.434], [2.147, 2.176, 23.426], [7.309, 7.414, 19.356], [5.958, 2.176, 24.955], [2.294, 5.673, 21.239], [7.588, 2.237, 21.321], [1.707, 5.748, 17.341], [4.811, 0.424, 24.527], [10.064, 3.925, 24.532], [6.136, 3.508, 13.898], [2.353, 2.017, 21.225], [1.034, 7.425, 23.14], [6.285, 7.427, 23.143], [6.195, 2.215, 19.706], [4.812, 3.925, 24.527], [5.959, 5.675, 24.955], [0.328, 7.959, 16.629], [6.201, 9.199, 19.376], [10.197, 10.43, 19.575], [7.399, 2.176, 23.433], [3.517, 2.174, 24.897], [3.519, 5.677, 24.898], [0.712, 5.674, 24.953], [10.064, 7.424, 24.532], [10.002, 2.306, 20.636], [8.698, 7.27, 20.808], [3.561, 7.421, 22.942], [4.78, 5.672, 20.684], [2.461, 9.204, 21.266], [8.809, 3.924, 22.95], [7.399, 5.676, 23.435], [5.958, 9.178, 24.954], [3.615, 0.406, 20.915], [5.755, 1.765, 13.06], [7.225, 0.759, 16.296], [2.079, 7.337, 14.662], [2.551, 5.31, 14.423], [1.367, 9.996, 17.832], [7.397, 4.582, 12.772], [9.866, 4.812, 11.748], [9.396, 7.451, 11.64], [6.02, 9.664, 17.31], [5.025, 9.187, 21.038], [9.596, 0.718, 13.207], [9.455, 7.264, 13.448], [2.79, 2.626, 14.466], [8.104, 0.072, 14.517], [3.153, 7.901, 16.533], [9.413, 1.998, 17.471], [10.094, 5.729, 20.843], [4.842, 2.175, 21.17], [9.925, 4.266, 18.74], [7.624, 2.973, 15.407], [4.805, 3.668, 19.071], [2.427, 7.198, 19.139], [3.801, 10.353, 16.923], [0.56, 2.042, 18.7], [10.444, 8.992, 17.945], [8.986, 9.646, 17.372], [2.083, 3.873, 19.341], [3.908, 3.402, 16.898]]}, "structure_after_r2SCAN": {"cell_angstrom": [10.5, 10.5, 30.0], "elements": "O O O Si O O Si O O Si Si Si O O Si Si O Si O Si O Si Si Si O O Si O Si O O O Si Si O O Si O O Si O O Si O O O O O O O O O O Si O Si Si O O Si O O O O O O O O Si O O O O Hf Hf O O O O O O O O Hf Hf O O Hf O O O Hf O O O O Hf Hf O O O O Hf O Hf O O O Hf O Hf Hf O O O O O Hf Hf Hf O O O Hf Hf O O Hf O Hf O O O Hf O Hf O O O O Hf O Hf O Ce Ce O O O O O O O Ce Tc O O O O O O O O O O Ce Ce Tc O O Ce", "tags": "011011110011110001000010000011011101011110111101000011001110011110001010212112212221211212111111112222111222212212111221122122111222221121122211111111111111111111111111111", "positions_angstrom": [[9.99, 1.163, 5.242], [5.067, 4.24, 15.157], [3.166, 7.953, 12.959], [6.334, 0.602, 7.032], [10.171, 8.309, 9.24], [10.038, 6.029, 14.166], [3.067, 6.815, 17.338], [0.474, 1.406, 14.484], [8.33, 4.993, 7.734], [7.31, 4.896, 8.998], [0.063, 1.772, 9.179], [2.005, 1.208, 13.995], [8.014, 9.367, 10.425], [0.2, 3.092, 10.075], [10.016, 8.405, 7.622], [2.273, 7.023, 6.852], [2.165, 5.665, 5.954], [5.19, 6.975, 9.478], [5.89, 4.426, 8.318], [10.462, 2.546, 6.031], [2.137, 4.033, 8.023], [7.879, 7.685, 5.808], [2.934, 3.946, 13.246], [8.198, 4.75, 6.117], [9.816, 9.944, 7.121], [5.176, 10.099, 6.48], [4.969, 8.501, 6.702], [7.59, 0.715, 6.013], [8.488, 4.081, 11.706], [6.741, 6.397, 9.468], [8.616, 7.689, 7.246], [10.147, 8.644, 13.85], [0.759, 4.181, 11.1], [9.492, 8.745, 10.641], [2.608, 6.528, 8.377], [7.904, 4.028, 10.178], [9.007, 10.452, 5.796], [4.379, 4.135, 12.621], [1.719, 5.219, 10.352], [7.683, 0.321, 9.794], [3.885, 1.34, 10.902], [3.49, 7.952, 6.257], [3.938, 8.73, 11.746], [10.321, 9.763, 11.527], [9.119, 1.094, 9.593], [4.955, 9.902, 12.264], [8.546, 9.016, 5.045], [1.778, 0.904, 12.376], [6.987, 0.029, 8.396], [0.841, 7.789, 6.901], [8.214, 6.169, 5.274], [1.482, 3.083, 5.67], [2.796, 9.47, 10.828], [5.271, 0.912, 11.72], [6.249, 7.796, 5.964], [5.566, 3.624, 6.919], [2.763, 5.171, 9.141], [4.847, 7.751, 10.848], [1.391, 0.913, 9.674], [2.477, 4.132, 6.438], [10.492, 2.224, 7.613], [7.645, 7.509, 14.129], [6.57, 1.009, 10.725], [8.698, 2.575, 12.225], [4.265, 5.566, 9.656], [5.664, 2.043, 7.232], [4.088, 3.887, 6.291], [4.992, 8.235, 8.29], [2.429, 0.549, 10.903], [6.736, 4.058, 5.87], [2.663, 10.428, 14.709], [9.41, 3.754, 5.687], [3.446, 0.49, 22.512], [8.745, 0.623, 20.398], [2.033, 5.746, 22.997], [1.682, 3.584, 12.261], [7.832, 9.239, 20.801], [8.654, 2.248, 24.477], [8.656, 9.244, 24.478], [7.052, 5.509, 16.964], [0.918, 0.497, 22.712], [6.169, 3.998, 22.712], [0.596, 9.248, 24.524], [8.029, 3.829, 16.988], [9.95, 0.496, 24.104], [7.299, 4.017, 19.048], [2.502, 1.884, 17.128], [2.034, 9.246, 22.998], [4.741, 7.783, 18.565], [8.655, 5.748, 24.479], [7.281, 0.55, 18.997], [5.887, 5.882, 18.548], [4.891, 1.298, 15.762], [10.121, 7.776, 18.86], [7.522, 5.758, 20.913], [4.592, 0.565, 18.76], [3.629, 7.587, 20.389], [8.818, 4.083, 20.355], [8.697, 7.491, 22.52], [3.404, 9.244, 24.47], [8.698, 0.492, 22.521], [0.595, 2.248, 24.525], [0.933, 5.672, 18.962], [6.452, 2.53, 17.297], [3.45, 3.968, 20.362], [6.17, 0.499, 22.712], [3.444, 3.994, 22.514], [0.916, 3.996, 22.709], [4.697, 7.496, 24.099], [4.242, 5.713, 17.307], [7.286, 9.248, 23.005], [2.032, 2.248, 22.997], [7.23, 7.487, 18.957], [5.843, 2.247, 24.526], [2.172, 5.733, 20.813], [7.501, 2.289, 20.902], [1.727, 5.962, 16.83], [4.697, 0.496, 24.098], [9.95, 3.996, 24.103], [6.145, 3.624, 13.628], [2.241, 2.1, 20.76], [0.919, 7.496, 22.711], [6.171, 7.498, 22.714], [6.087, 2.257, 19.34], [4.697, 3.996, 24.098], [5.844, 5.746, 24.526], [0.381, 8.092, 16.316], [6.153, 9.26, 18.996], [10.127, 10.435, 19.183], [7.284, 2.248, 23.004], [3.402, 2.245, 24.468], [3.404, 5.748, 24.469], [0.597, 5.746, 24.524], [9.95, 7.496, 24.103], [9.911, 2.366, 20.164], [8.629, 7.337, 20.401], [3.446, 7.492, 22.513], [4.676, 5.774, 20.305], [2.356, 9.289, 20.836], [8.695, 3.995, 22.521], [7.285, 5.747, 23.006], [5.844, 9.249, 24.525], [3.514, 0.495, 20.5], [5.708, 1.814, 12.968], [7.17, 0.838, 16.033], [1.96, 7.216, 14.546], [2.463, 5.26, 14.109], [1.365, 10.095, 17.52], [7.443, 4.849, 12.661], [9.922, 4.867, 11.683], [9.196, 7.415, 11.636], [5.97, 9.691, 16.958], [4.935, 9.262, 20.63], [9.581, 0.783, 13.007], [9.153, 7.304, 13.455], [2.857, 2.605, 14.242], [8.088, 0.132, 14.241], [3.229, 7.978, 16.195], [9.247, 2.034, 17.137], [10.009, 5.766, 20.437], [4.743, 2.234, 20.812], [9.837, 4.381, 18.269], [7.576, 3.062, 15.097], [4.725, 3.728, 18.759], [2.351, 7.269, 18.763], [3.762, 10.328, 16.605], [0.527, 2.128, 18.23], [10.41, 9.106, 17.634], [8.935, 9.68, 17.004], [1.989, 3.999, 18.877], [4.0, 3.371, 16.596]]}, "run_times": ["melt and quench of 2 cells with the learned potential PET-MAD, 64 runs (171 atoms): 2,659 to 7,281 s each on 4 vCPUs (AMD EPYC, Intel Xeon).", "r²SCAN relaxation, 127 runs (171 atoms): 703 to 15,956 s each on 16 vCPUs (AMD EPYC, Intel Xeon).", "HSE06 single point, 4 runs (171 atoms): 905 to 3,491 s each on 16 vCPUs (AMD EPYC, Intel Xeon).", "r²SCAN relaxation, with no result as it passed its time limit: 21,604 s on 16 vCPUs (AMD EPYC)."]}